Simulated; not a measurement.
{"formula": "AlI4", "space_group": "P-1", "property": "orbital make-up of the electronic states", "method": {"name": "r²SCAN+rVV10, with Löwdin's projections of the states", "program": "our DFT code", "known_error": "In our tests on 61 crystals, our DFT code and VASP agreed within 0.05 eV on a centre and 1 point on a share nine times in ten, but another choice of orbitals often changes a share by 10 to 60% of itself, and typically moves a centre by 0.1 eV, or by 0.3 for an early metal's d and 0.7 for a metal's p."}, "notes": ["Our DFT code projects the states on free atoms' orbitals, made orthogonal by Löwdin's method, and our own script averages over energy, so counts and shares are approximate.", "A shell's centre is the mean energy of the middle 80% of its filled states, over all its element's atoms, and its marks are the means around their 10% and 90% points. Its count includes its share of the bonds, so a formally empty shell has one too.", "Energies are from the valence-band top, and states are counted down to −17 eV. A shell may have gaps between its marks, so its centre is a mean and needn't be a level. Weight in a distant band can pull a mark far out, and the centre too.", "The shares of the highest filled and the lowest empty state are means over any states that are degenerate with them. Those within 0.3 eV can differ, since a flatter band nearby can outweigh that state.", "The rest of the states lies in shells that aren't named, such as most elements' outer s, or in no orbital, as between the atoms.", "These states are calculated without spin–orbit coupling, which would split I 5p.", "The remaining notes are on the crystal's structure and ground state.", "In a crystal of molecules, the gap in r²SCAN+rVV10 was typically 35 to 45% narrower than by G₀W₀ in our tests.", "With spin–orbit coupling a gap in r²SCAN+rVV10 is usually too narrow, so it needn't be nearer the real one than the gap without."], "caution": "The crystal's structure or ground state is in some doubt; see the notes after the results.", "values": {"filled_shells": {"Al 3p": {"electrons_per_atom": 1.7, "centre_eV": null, "lower_mark_eV": null, "upper_mark_eV": -2.0}, "I 5p": {"electrons_per_atom": 5.2, "centre_eV": -1.95, "lower_mark_eV": -4.2, "upper_mark_eV": -0.5}}, "shares_within_0.3_eV_of_the_valence_band_top_percent": {"I 5p": 98, "Al 3p": 1, "the rest": 1}, "shares_within_0.3_eV_of_the_conduction_band_bottom_percent": {"I 5p": 92, "Al 3p": 2, "the rest": 6}, "shares_of_the_highest_filled_state_percent": {"I 5p": 99, "the rest": 1}, "shares_of_the_lowest_empty_state_percent": {"I 5p": 87, "Al 3p": 5, "the rest": 8}}, "structure": {"cell": {"a": 7.47, "b": 8.16, "c": 7.683, "alpha": 86.31, "beta": 92.7, "gamma": 67.42}, "sites": [["Al", "2i", 0.2594, 0.1232, 0.539], ["I", "2i", 0.1322, 0.092, 0.825], ["I", "2i", 0.0312, 0.3327, 0.2998], ["I", "2i", 0.3746, 0.4429, 1.0852], ["I", "2i", 0.5766, 0.1884, 0.5944]], "relaxed_in": "r²SCAN+rVV10", "starting_structure": "a calculated one from the Open Quantum Materials Database"}, "ground_state": {"method": "r²SCAN+rVV10", "program": "our DFT code", "energy_above_hull_meV_per_atom": 24, "magnetic_order": "none"}, "notes_on_the_results": {"notes": ["Part of Al 3p lies far down, among the s bands, which pull its lower mark down to −12.7 eV, and can pull its centre too, which comes out at −5.76 eV, so neither is given as a value.", "The remaining notes are on the crystal's structure and ground state.", "The crystal's relaxation moved far from the starting structure."]}, "run_times": {"this_property": ["Our DFT code, r²SCAN+rVV10 single point with density of states (10 atoms, 4×4×4 k-mesh, 8×8×8 k-mesh for the density of states): 57 s on 16 vCPUs (Intel Xeon)."]}}